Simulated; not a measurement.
{"formula": "BaCu2GeSeS3", "space_group": "P1", "property": "relaxed structure and formation energy", "method": {"name": "r²SCAN", "program": "dft", "known_error": "On compounds other than oxides and halides in our tests, it missed measured formation enthalpies by 0.06 eV per atom and volumes by 1.6% on average. Its competing phases and elements may have used any of our builds. Put on one zero, their energies agreed within 0.13 meV per atom in nine of ten, but about one magnetic run in fifty ended in another state."}, "notes": ["A learned potential took the relaxation's first steps, and DFT finished it. No distortion of lower symmetry was looked for, except any that an order of spins or orbitals brings, so the crystal may be unstable against one.", "The hull is built from a list of measured and predicted phases of these elements, in the same method. Most of those were relaxed by a learned potential and then loosely by DFT, which in a few left the potential's cell as it was.", "In our tests the cohesive energies of 22 transition metals missed by 0.4 eV per atom on average, and a compound carries its elements' errors in proportion.", "A label such as Cu1 counts that element's sites, in the structure's order.", "Our list of phases has no other structure of this formula, so none was compared.", "r²SCAN puts Cu's and Ag's filled d levels too high, so such a compound's gap is typically 0.6 to 1.1 eV too narrow, and can close."], "caution": "Some of these results are doubtful; see the notes after them.", "values": {"formation_energy_eV_per_atom": -0.897, "energy_above_hull_meV_per_atom": 49, "cohesive_energy_eV_per_atom": 4.03, "band_gap_eV": 0.8, "gap_is_direct": true, "least_direct_gap_eV": 0.8, "density_g_per_cm3": 4.47, "volume_Å3_per_atom": 23.8, "magnetic_order": "none", "dimensions_of_bonding": 3, "is_polar": true, "nearest_neighbours_Å": {"Cu–S": 2.17, "Ge–S": 2.23, "Cu–Se": 2.3, "Ba–S": 3.28}, "neighbours": {"Ba": "6 S (2 at 3.28, 3 at 3.31 and 1 at 3.35 Å) and 2 Se at 3.33 and 3.34 Å", "Cu1": "3 S (2 at 2.19 and 1 at 2.98 Å, the nearest two 176° apart), 1 Cu at 2.63 Å and 1 Se at 3.14 Å [CuS₃Se, with angles of 83 to 176°; 1 more Se at 3.42 Å]", "Cu2": "1 S at 2.17 Å, 1 Se at 2.30 Å (S–Cu–Se 178°) and 1 Cu at 2.63 Å [2 more S at 3.20 to 3.21 Å]", "Ge": "3 S (1 at 2.23 and 2 at 2.24 Å) and 1 Se at 2.37 Å [GeS₃Se tetrahedron, angles 107 to 113°]", "Se": "2 Cu at 2.30 and 3.14 Å, 1 Ge at 2.37 Å and 2 Ba at 3.33 and 3.34 Å", "S1 and S2": "1 Cu at 2.19 Å, 1 Ge at 2.23 to 2.24 Å (Cu–S–Ge 100 to 101°) and 2 Ba at 3.28 to 3.31 Å", "S3": "2 Cu at 2.17 and 2.98 Å, 1 Ge at 2.24 Å and 2 Ba at 3.31 and 3.35 Å"}, "shortest_distances_of_other_pairs_Å": {"Cu–Ge": 3.33, "Ba–Cu": 3.86}, "lowest_mixture_of_other_formulas": [{"formula": "Cu3GeS4", "space_group": "I-42m", "share_of_atoms": 0.5, "formation_energy_eV_per_atom": -0.429, "structure_is_from": "Alexandria"}, {"formula": "Ba2GeSe2S2", "space_group": "P2_1/m", "share_of_atoms": 0.438, "formation_energy_eV_per_atom": -1.673, "structure_is_from": "OQMD"}, {"formula": "Cu", "share_of_atoms": 0.062}], "energy_above_that_mixture_meV_per_atom": 49}, "structure": {"cell": {"a": 6.283, "b": 6.287, "c": 6.332, "alpha": 60.86, "beta": 80.69, "gamma": 61.14}, "sites": [["Ba", "1a", 0, 0, 0], ["Cu", "1a", 0.3333, 0.4901, 0.6599], ["Cu", "1a", 0.6691, 0.4962, 0.3522], ["Ge", "1a", 0.5043, 0.9819, 0.513], ["Se", "1a", 0.4884, 0.3818, 0.1643], ["S", "1a", 0.1747, 0.9377, 0.5024], ["S", "1a", 0.5076, 0.0394, 0.8345], ["S", "1a", 0.8398, 0.6135, 0.5195]], "relaxed_in": "r²SCAN", "before_relaxation": {"source": "a calculated one from the Open Quantum Materials Database", "space_group": "P1", "cell": {"a": 6.323, "b": 6.344, "c": 6.358, "alpha": 60.81, "beta": 80.97, "gamma": 61.11}, "sites": [["Ba", "1a", 0, 0, 0], ["Cu", "1a", 0.3339, 0.4881, 0.6647], ["Cu", "1a", 0.6709, 0.497, 0.3486], ["Ge", "1a", 0.504, 0.981, 0.5131], ["Se", "1a", 0.4884, 0.3822, 0.1617], ["S", "1a", 0.1734, 0.9358, 0.5044], ["S", "1a", 0.5069, 0.038, 0.8368], ["S", "1a", 0.8408, 0.6139, 0.5175]]}}, "notes_on_the_results": {"notes": ["In a separate calculation of its elastic constants at 0 K, a strain lowered the structure's energy, so it came out mechanically unstable. These values are for it undistorted.", "Through its 2 Se and 6 S, Ba shares edges with 4 Cu and 2 Ge, and corners with 8 Ba, 4 Cu and 4 Ge. Through its 1 Se and 3 S, Cu1 shares edges with 4 Ba, and corners with 2 Cu (Cu–S/Se–Cu 141 to 145°) and 4 Ge. Through its 1 Se and 1 S, Cu2 shares corners with 4 Ba, 2 Cu (Cu–S/Se–Cu 141 to 145°) and 2 Ge. Through its 1 Se and 3 S, Ge shares edges with 2 Ba, and corners with 4 Ba and 6 Cu.", "The formation energy is relative to bcc Ba, fcc Cu, diamond Ge, trigonal Se and orthorhombic S₈.", "No moments survive from a start with parallel spins.", "The band gap is direct, at the zone-boundary point k = (0.5, 0, −0.5). Here k is in the reciprocal axes of the conventional cell."]}, "run_times": {"relaxation_and_ground_state": ["The learned potential PET-MAD, first guess at the structure, which DFT may not use (8 atoms): 13 s on 4 vCPUs (AMD EPYC).", "r²SCAN single point (8 atoms, 4×4×4 k-mesh, spin-polarised): 27 s on 4 vCPUs (AMD EPYC).", "r²SCAN single point (8 atoms, 6×6×6 k-mesh): 16 s on 16 vCPUs (AMD EPYC).", "r²SCAN relaxation (8 atoms, 5×5×5 k-mesh, 5 steps): 16 s on 16 vCPUs (AMD EPYC).", "r²SCAN single point with band energies (8 atoms, 5×5×5 k-mesh, bands at 421 k-points): 25 s on 16 vCPUs (AMD EPYC).", "r²SCAN single point with band energies (8 atoms, 5×5×5 k-mesh, bands at 52 k-points): 31 s on 4 vCPUs (AMD EPYC).", "Together these used 20 vCPU-minutes."]}}